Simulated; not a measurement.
{"formula": "La2MgNi2", "space_group": "Cmmm", "property": "plasma frequency and Fermi velocity", "method": {"name": "r²SCAN", "program": "The DFT code and BoltzTraP2 26.3.1", "known_error": "In our tests on 28 metals, its plasma frequencies missed the measured ones by 13% in the median and were mostly too high, most of all in the magnets Fe and FeSn, at 1.7 and 2.6 times the measured."}, "notes": ["BoltzTraP2 interpolated the bands from 2040 irreducible k-points. The sums over the Fermi surface are at 300 K, without spin–orbit coupling. The plasma frequency is Drude's, unscreened. All electrons are taken to have one mean free path λ, which isn't calculated. Correlations that make electrons heavier are left out."], "values": {"plasma_frequency_eV": 3.67, "rms_fermi_velocity_1e5_m_per_s": 4.03, "resistivity_times_mean_free_path_1e-16_ohm_m2": 15.3, "lowest_plasma_frequency_eV": 3.0, "highest_plasma_frequency_eV": 4.28, "resistivity_times_mean_free_path_along_best_axis_1e-16_ohm_m2": 11.7, "resistivity_times_mean_free_path_along_worst_axis_1e-16_ohm_m2": 22.3}, "structure": {"cell": {"a": 4.009, "b": 15.145, "c": 3.883}, "sites": [["La", "4i", 0, 0.1409, 0], ["Mg", "2c", 0.5, 0, 0.5], ["Ni", "4j", 0, 0.298, 0.5]], "relaxed_in": "r²SCAN", "starting_structure": "a calculated one from the Alexandria database"}, "ground_state": {"method": "r²SCAN", "program": "dft", "energy_above_hull_meV_per_atom": 0, "magnetic_order": "none"}, "notes_on_the_results": {"notes": ["The plasma frequency is 4.28 eV along a, 3.63 along c and 3.00 along b, with a root mean square of 3.67. On their own k-mesh, these sums have 0.75 states per eV and atom at the Fermi level.", "The resistivity times λ is 11.7 × 10⁻¹⁶ Ω m² along a, 15.3 along c and 22.3 along b, with a harmonic mean of 15.3."]}, "run_times": {"this_property": ["r²SCAN single point with band energies, 5 runs (5 atoms, 384 k-points): from 19 s (bands at 116 k-points) to 40 s (bands at 320 k-points) on 4 vCPUs (Intel Xeon), summing to 2.2 min.", "r²SCAN single point with band energies, 2 runs (5 atoms, 384 k-points): 18 s (bands at 2,040 k-points) and 22 s (bands at 735 k-points) on 16 vCPUs.", "BoltzTraP2, band interpolation and Boltzmann transport, 4 runs (5 atoms, 5 bands): from 3 s (116 irreducible k-points) to 19 s (2,040 irreducible k-points) on 4 vCPUs (Intel Xeon), summing to 30 s.", "Together these used 22 vCPU-minutes."]}}